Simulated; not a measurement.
{"property": "adsorption energy", "adsorbate": "MgCp2", "adsorbate_name": "bis(cyclopentadienyl)magnesium", "adsorbate_formula": "C10H10Mg", "surface": "bare wurtzite ZnO(10-10)", "series": ["Adsorption of the compounds MCp2 on bare wurtzite ZnO(10-10), changing the central atom M", "Adsorption of MgCp2 on the bare nonpolar faces of hexagonal semiconductors, changing the compound", "Adsorption of MgCp2 on bare oxides, changing the oxide", "Adsorption of MgCp2 on wurtzite ZnO(10-10), changing how the surface is ended"], "definition": "The energy of the slab with one adsorbate, less those of the relaxed clean slab and the free adsorbate, so that a negative one means binding. It has no zero-point, thermal or spin–orbit term.", "method": "Plane-wave PAW DFT, with a dipole correction and Gaussian smearing of 0.01 eV, extrapolated to none. r²SCAN+rVV10 relaxed the slabs at a cutoff of 570 eV with the Γ point. rev-vdW-DF2, RPBE-D3, HSE06-D3 and ωB97M-V are self-consistent single points on those structures, at 510 eV (570 for ωB97M-V). D3 is the dftd3 library's, with zero damping for RPBE and Becke–Johnson damping for HSE06. The free adsorbate is in a box, at Γ, relaxed from a conformer that the learned potential OrbMol chose. The DFT code's cutoffs are the middle of a smooth edge, and its single points have its search for lower electronic states. The slab's runs have no spin, and that with the adsorbate was tested for a magnetic state.", "slab": "The slab was cut from the bulk crystal, with 4 bilayers, of which the lowest 2 are held. Its back is bare and relaxed. Its cell has 64 Zn and 64 O, and one adsorbate on one side, which is 0.75 per nm².", "search": "The learned potential PET-MAD with D3 and another learned potential proposed poses from 240 starts and 48 further moves. DFT took a few steps in 14 trials, and went on to relax 3. The search was for the whole molecule, and didn't look for its reactions, whose products may lie much lower. A further search with PET-MAD, from 80 more starts, let the molecule's ligands slip on its metal, and DFT's trials include its best whole poses. Starts were put in contact, so a barrier may lie between the gas and a structure here.", "known_errors": "Against 25 measured energies of small molecules on bare MgO, TiO₂ and ZnO, r²SCAN+rVV10 passed our check. It missed them by 0.12 eV on average (20% of their mean), always binding too strongly, and changes between like cases by 0.08 eV (23%). The other methods' errors in the energies were 9% in rev-vdW-DF2, 17% in RPBE-D3, 24% in HSE06-D3 and 19% in ωB97M-V. None of those adsorbates had Mg, so this case counts as unchecked. In 76 adsorptions of molecules on silicon and, less often, its oxide and nitride, mostly weak ones, the mean differences from our values corrected to CCSD(T) were 8% (0.05 eV) for r²SCAN+rVV10, 10% for rev-vdW-DF2, 12% for ωB97M-V, 15% for RPBE-D3 and 17% for HSE06-D3. In 70 random cases, two searches that were at least as thorough as this one differed by over 0.05 eV in five (by up to 1.2 eV, or about 50%), and in a sixth only one of them found a minimum with the molecule whole. So a lower structure is missed in a few per cent or more. In 25 cases, 1.3 to 2 times the area moved the energy by 0.02 eV on average (1%), and 0.19 at most. In 27 cases on nine crystalline faces, a slab half as thick again moved it by 0.01 eV on average (1%) and 0.08 at most, but on rutile TiO₂(110) the thickness moved it by up to 0.3 eV (12%).", "notes": ["A ligand has slipped or loosened, so that 3 of the molecule's 10 Mg–C bonds are still near a normal length."], "doubts": ["Some of these results are doubtful; see the notes after them."], "adsorption_energy_eV": {"r²SCAN+rVV10": -3.25, "rev-vdW-DF2": -2.87, "RPBE-D3": -3.17, "HSE06-D3": -3.28, "ωB97M-V": -3.26}, "agreement": "The 5 functionals agree on the sign. They span 0.41 eV, or 13% of r²SCAN+rVV10's value.", "in_r²SCAN+rVV10": {"geometry": {"about": "A bond here is a distance within 0.4 Å of the sum of two covalent radii, or 0.3 Å with H.", "binding": "Its Mg is bonded to 2 O of the surface; 4 of its C are each bonded to 1 Zn of the surface. Within the adsorbate 3 Mg–C bonds opened.", "bonds_to_the_surface": {"adsorbate Mg (which had bonds to 10 C) to surface O (which had bonds to 3 Zn)": {"ang": [1.99, 1.99], "bond_index_ICOBI": [0.19, 0.19]}, "adsorbate C (which had bonds to 2 C, 1 H and 1 Mg) to surface Zn (which had bonds to 3 O)": {"ang": [2.31, 2.31, 2.33, 2.33], "bond_index_ICOBI": [0.14, 0.14, 0.13, 0.13]}}, "height_of_its_lowest_Mg_over_the_outermost_O_ang": 1.44, "its_most_changed_bonds_free_and_adsorbed_ang": {"Mg–C": [[2.322, 3.976], [2.322, 3.443], [2.322, 3.443], [2.322, 2.948]], "C–C": [[1.418, 1.442], [1.418, 1.403], [1.418, 1.427], [1.418, 1.427]], "C–H": [[1.08, 1.095], [1.08, 1.095], [1.08, 1.085], [1.08, 1.085]]}, "largest_move_in_the_slab_but_for_H_ang": {"Zn": 0.37}, "shortest_distance_to_its_periodic_images_ang": 2.27}, "parts_of_the_energy_eV": {"straining_the_slab": 1.45, "straining_the_adsorbate": 2.82, "between_its_periodic_images_without_the_slab": -0.03, "joining_the_two_in_those_shapes": -7.49}, "rVV10's_term_within_the_whole_eV": -0.74, "bader_charges_e": {"net_on_the_adsorbate's_atoms": 0.49, "at_its_closest_bonds_before_and_after": {"adsorbate Mg (which had bonds to 10 C)": [1.71, 1.73], "surface O (which had bonds to 3 Zn)": [-1.25, -1.39], "adsorbate C (which had bonds to 2 C, 1 H and 1 Mg)": [-0.2, -0.17], "surface Zn (which had bonds to 3 O)": [1.25, 1.24]}}, "dipole_of_the_free_adsorbate_debye": 0.0, "shift_of_the_vacuum_level_on_adsorption_eV": -0.67, "other_relaxed_structures": [{"binding": "Its Mg is bonded to 2 O of the surface; 4 of its C are each bonded to 1 Zn of the surface. Within the adsorbate 6 Mg–C bonds opened.", "closest_bonds": ["adsorbate Mg (which had bonds to 10 C) to surface O (which had bonds to 3 Zn), 1.99 Å", "adsorbate Mg (which had bonds to 10 C) to surface O (which had bonds to 3 Zn), 2.04 Å"], "energy_from_the_same_zero_eV": -3.01}], "structure": {"about": "In Å, from the slab's nearest atom, with z along the outward normal.", "cell_ang": [[12.903, 0.0, 0.0], [0.0, 10.392, 0.0], [0.0, 0.0, 30.0]], "adsorbate": ["Mg 1.44 0.05 1.37", "C 0.28 -1.84 2.77", "C 1.43 -1.25 3.36", "C 2.57 -1.84 2.78", "C 2.16 -2.77 1.81", "C 0.71 -2.78 1.80", "H -0.74 -1.64 3.03", "H 1.42 -0.54 4.17", "H 3.60 -1.62 3.04", "H 2.76 -3.57 1.37", "H 0.11 -3.58 1.36", "C 2.14 1.91 2.70", "C 2.59 3.18 2.22", "C 1.44 3.98 2.01", "C 0.29 3.18 2.22", "C 0.74 1.92 2.70", "H 2.79 1.14 3.09", "H 3.60 3.56 2.33", "H 1.44 5.02 1.73", "H -0.72 3.57 2.33", "H 0.08 1.15 3.09"], "nearest_atoms_of_the_slab": ["O 0.00 0.00 0.00", "O 2.88 0.00 0.00", "O -0.17 -5.11 -0.18", "O 3.05 -5.11 -0.17", "Zn 2.99 -1.94 -0.20", "Zn -0.11 -1.94 -0.20", "Zn -0.10 3.39 -0.05", "Zn 2.98 3.40 -0.05", "Zn 1.44 0.70 -1.21", "Zn 1.44 5.84 -1.03", "O 1.44 -2.57 -1.18", "Zn -1.81 -4.54 -0.92", "Zn 4.68 -4.54 -0.92", "O -1.77 -2.54 -0.98", "O 4.64 -2.54 -0.98", "O 1.44 2.63 -1.02", "O 4.57 2.62 -0.92", "O -1.70 2.62 -0.92", "Zn 6.24 3.41 -0.41", "Zn -3.36 3.41 -0.41", "Zn -1.70 0.65 -0.80", "Zn 4.57 0.65 -0.80"]}}, "orbital_levels_from_the_vacuum_eV": {"about": "A thin slab's edges differ from a thick crystal's, and may be those of either face. An empty level within 1.2 eV of the vacuum is left out.", "r²SCAN+rVV10": {"clean_slab_over_the_whole_zone": {"highest_filled": -5.9, "lowest_empty": -4.64}, "free_adsorbate": {"highest_filled": -5.53}, "with_the_adsorbate_on_the_mesh": {"highest_filled": -5.25, "lowest_empty": -3.95, "shares_of_those_on_the_adsorbate": [0.0, 0.02]}}, "HSE06": {"clean_slab_over_the_whole_zone": {"highest_filled": -6.7, "lowest_empty": -4.16}, "free_adsorbate": {"highest_filled": -5.96}, "with_the_adsorbate_on_the_mesh": {"highest_filled": -6.08, "lowest_empty": -3.52, "shares_of_those_on_the_adsorbate": [0.53, 0.02]}}}, "notes_on_the_results": {"doubts": ["It counts as whole, but has 5 Mg–C bonds stretched by over 18%, and so has gone part of the way to a reaction."]}, "runs_below": "They are those on the slab with its adsorbate, and any that ran out of memory. The references' had like inputs, and are left out with their warnings. The first steps were stopped after six on purpose, which the DFT code can call a failure.", "run_times": ["relaxations with a learned potential, and not DFT (149 atoms): 81 s on one shared H100.", "search for poses with the learned potential PET-MAD-S 1.6.0 and D3, 2 runs (149 atoms): 1,377 to 1,553 s each on 16 vCPUs (Intel Xeon).", "r²SCAN+rVV10 first steps from several poses in the DFT code, 4 runs (149 atoms): 329 to 1,115 s each on 8 vCPUs (AMD EPYC, Intel Xeon).", "r²SCAN+rVV10 relaxation, 2 runs (149 atoms): 161 to 598 s each on 8 vCPUs (AMD EPYC, Intel Xeon).", "r²SCAN+rVV10 single point, 2 runs (149 atoms): 420 to 678 s each on 8 vCPUs (Intel Xeon).", "rev-vdW-DF2 and RPBE single points (149 atoms): 73 s on 8 vCPUs (AMD EPYC).", "HSE06 single point (149 atoms): 740 s on 8 vCPUs (Intel Xeon).", "run in the DFT code that needed more memory: 1,095 s on 8 vCPUs (Intel Xeon).", "ωB97M-V single point (149 atoms): 1,863 s on 16 vCPUs (Intel Xeon)."]}